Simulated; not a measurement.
{"series": "The Si adatom on RhSi (MnP type)", "what_changes": "the face", "about": "These values are gathered from the members' own records, and the series may have further members that aren't given here. A pair of members is compared in the methods that have both. The methods disagree on it if two put it in opposite orders, each by more than any stated margin, and it's otherwise too close to tell if one is within that margin. Signs are counted likewise. A percentage is null where the mean size is within the margin. Agreement between methods doesn't show that they're right.", "quantities": [{"quantity": "its migration barrier in the easiest direction, in eV"}, {"quantity": "its activation energy in the easiest direction, with its effective formation from the bulk at the exact composition, in eV", "methods_and_checks": ["Plane-wave DFT, on the structures of each member's meta-GGA, which began from a learned potential's search. PBEsol and RPBE are single points. A migration barrier is the highest saddle of the lowest route found on which the defect advances without end, over the lowest form that has the same atoms, which needn't lie on that route. The faces are bare and relaxed, and are ideal cuts unless a note says otherwise. A plane's energy here is the mean of an ideal cut's two sides, so a single face of another plane can be lower. This method missed its lab check. The main method differed from 11 measured barriers of a metal's own adatom, on faces of Al, Cu, Ir, Rh and W, by 22% on average (9 too high), and gave no value for 1 more. Our limit for passing is 20%. Vacancies, formation energies and compounds' faces are unchecked."], "agreement": {"margin": 0.05, "all methods": {"on_each_pair's_order": {"agree": 2, "disagree": 0, "too_close_to_tell": 4}}, "PBEsol against r²SCAN": {"on_each_pair's_order": {"agree": 2, "disagree": 0, "too_close_to_tell": 4}, "mean_difference": 0.1, "mean_absolute_difference_as_percent_of_the_mean_size": 8.2}, "RPBE against r²SCAN": {"on_each_pair's_order": {"agree": 4, "disagree": 0, "too_close_to_tell": 2}, "mean_difference": -0.1, "mean_absolute_difference_as_percent_of_the_mean_size": 7.8}}}]}